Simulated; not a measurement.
{"series": "A molecule breaks one of a surface atom's bonds (the etchant: H₂O; the surface: 4H-SiC(0001), with one H on each top Si atom; the site: 1; the bond: to *C (a back bond); the atom's end groups: (OH)₂; the atom's bonds to the solid: 2; the earlier steps: 1 × H₂O)", "what_changes": "the proton's relay", "about": "These values are gathered from the members' own records, and the series may have further members that aren't given here. A pair of members is compared in the methods that have both. The methods disagree on it if two put it in opposite orders, each by more than any stated margin, and it's otherwise too close to tell if one is within that margin. Signs are counted likewise. A percentage is null where the mean size is within the margin. Agreement between methods doesn't show that they're right.", "quantities": [{"quantity": "the barrier from the lowest earlier minimum on the surface to the saddle, in eV", "methods_and_checks": ["Plane-wave PAW DFT on slabs in VASP 6.6.1, with no zero-point terms. A learned potential proposed the structures, r²SCAN+rVV10 converged them, and any other method is a single point on those. Where 17 saddles from the same search were set against experiments, mostly for small molecules on silicon and metals, r²SCAN+rVV10's energy from the gas was off by 0.38 eV on average (70% of their mean size), and too low in 16. Against seven measured activation energies of eliminations from silanes, halodisilanes and germanes in the gas, r²SCAN+rVV10 with zero-point terms was off by 0.18 eV on average (8%), and missed our mark on the changes between like reactions (0.28 eV off, or about 100% of their mean size). On those molecules ωB97M-V (7%) and CCSD(T) (5%) met our marks. The highest step of one atom's removal didn't predict the measured activation energies of eight whole etches of Si and SiO₂, and missed our mark. Three of those, all by halogens or their atoms, had a stage for which no path to a stable product was found, and the other five were off by 0.8 eV on average (about 80%). These checks, and any counts of repeated searches, are from calculations in our DFT code, another code. The quickest 26 of 28 steps that were searched afresh in both codes had the same sort of outcome, though in one a search found only a part of the path. Their r²SCAN+rVV10 barriers and other energies differed by a mean 0.018 eV (under 2%), and by at most 0.05 eV but for two reaction energies (0.13 and 0.28 eV), whose searches probably found different products. The other 2 weren't compared. RPBE has no dispersion term, so can put a state that dispersion binds, as it does a large adsorbed molecule, far too high. The methods' agreement is therefore also counted without it."], "members": [{"member": "H₂O", "note": "Its own record lists a doubt. Earlier steps pressed their atoms into a tight place, and the value includes the relief of any strain there.", "r²SCAN+rVV10": 2.74, "HSE06-D3(BJ)": 2.87, "rev-vdW-DF2": 2.87, "RPBE": 3.19}, {"member": "none", "note": "Its own record lists a doubt. Earlier steps pressed their atoms into a tight place, and the value includes the relief of any strain there.", "r²SCAN+rVV10": 2.21, "HSE06-D3(BJ)": 2.28, "rev-vdW-DF2": 2.26, "RPBE": 2.43}], "agreement": {"margin": 0.03, "all methods but RPBE": {"on_each_member's_sign": {"agree": 2, "disagree": 0}, "on_each_pair's_order": {"agree": 1, "disagree": 0}}, "all methods": {"on_each_member's_sign": {"agree": 2, "disagree": 0}, "on_each_pair's_order": {"agree": 1, "disagree": 0}}, "HSE06-D3(BJ) against r²SCAN+rVV10": {"on_each_member's_sign": {"agree": 2, "disagree": 0}, "on_each_pair's_order": {"agree": 1, "disagree": 0}, "mean_difference": 0.1, "mean_absolute_difference_as_percent_of_the_mean_size": 4.0, "mean_absolute_difference_in_changes_between_members_as_percent_of_their_mean_size": 11.3}, "rev-vdW-DF2 against r²SCAN+rVV10": {"on_each_member's_sign": {"agree": 2, "disagree": 0}, "on_each_pair's_order": {"agree": 1, "disagree": 0}, "mean_difference": 0.09, "mean_absolute_difference_as_percent_of_the_mean_size": 3.6, "mean_absolute_difference_in_changes_between_members_as_percent_of_their_mean_size": 15.1}, "RPBE against r²SCAN+rVV10": {"on_each_member's_sign": {"agree": 2, "disagree": 0}, "on_each_pair's_order": {"agree": 1, "disagree": 0}, "mean_difference": 0.335, "mean_absolute_difference_as_percent_of_the_mean_size": 13.5, "mean_absolute_difference_in_changes_between_members_as_percent_of_their_mean_size": 43.4}}}, {"quantity": "the largest rise on the whole way from the reactants to the products, any desorption included, in eV", "methods_and_checks": ["Plane-wave PAW DFT on slabs in VASP 6.6.1, with no zero-point terms. A learned potential proposed the structures, r²SCAN+rVV10 converged them, and any other method is a single point on those. Where 17 saddles from the same search were set against experiments, mostly for small molecules on silicon and metals, r²SCAN+rVV10's energy from the gas was off by 0.38 eV on average (70% of their mean size), and too low in 16. Against seven measured activation energies of eliminations from silanes, halodisilanes and germanes in the gas, r²SCAN+rVV10 with zero-point terms was off by 0.18 eV on average (8%), and missed our mark on the changes between like reactions (0.28 eV off, or about 100% of their mean size). On those molecules ωB97M-V (7%) and CCSD(T) (5%) met our marks. The highest step of one atom's removal didn't predict the measured activation energies of eight whole etches of Si and SiO₂, and missed our mark. Three of those, all by halogens or their atoms, had a stage for which no path to a stable product was found, and the other five were off by 0.8 eV on average (about 80%). These checks, and any counts of repeated searches, are from calculations in our DFT code, another code. The quickest 26 of 28 steps that were searched afresh in both codes had the same sort of outcome, though in one a search found only a part of the path. Their r²SCAN+rVV10 barriers and other energies differed by a mean 0.018 eV (under 2%), and by at most 0.05 eV but for two reaction energies (0.13 and 0.28 eV), whose searches probably found different products. The other 2 weren't compared. RPBE has no dispersion term, so can put a state that dispersion binds, as it does a large adsorbed molecule, far too high. The methods' agreement is therefore also counted without it."], "members": [{"member": "H₂O", "note": "Its own record lists a doubt. Earlier steps pressed their atoms into a tight place, and the value includes the relief of any strain there.", "r²SCAN+rVV10": 2.74, "HSE06-D3(BJ)": 2.87, "rev-vdW-DF2": 2.87, "RPBE": 3.19}, {"member": "none", "note": "Its own record lists a doubt. Earlier steps pressed their atoms into a tight place, and the value includes the relief of any strain there.", "r²SCAN+rVV10": 2.21, "HSE06-D3(BJ)": 2.28, "rev-vdW-DF2": 2.26, "RPBE": 2.43}], "agreement": {"margin": 0.03, "all methods but RPBE": {"on_each_member's_sign": {"agree": 2, "disagree": 0}, "on_each_pair's_order": {"agree": 1, "disagree": 0}}, "all methods": {"on_each_member's_sign": {"agree": 2, "disagree": 0}, "on_each_pair's_order": {"agree": 1, "disagree": 0}}, "HSE06-D3(BJ) against r²SCAN+rVV10": {"on_each_member's_sign": {"agree": 2, "disagree": 0}, "on_each_pair's_order": {"agree": 1, "disagree": 0}, "mean_difference": 0.1, "mean_absolute_difference_as_percent_of_the_mean_size": 4.0, "mean_absolute_difference_in_changes_between_members_as_percent_of_their_mean_size": 11.3}, "rev-vdW-DF2 against r²SCAN+rVV10": {"on_each_member's_sign": {"agree": 2, "disagree": 0}, "on_each_pair's_order": {"agree": 1, "disagree": 0}, "mean_difference": 0.09, "mean_absolute_difference_as_percent_of_the_mean_size": 3.6, "mean_absolute_difference_in_changes_between_members_as_percent_of_their_mean_size": 15.1}, "RPBE against r²SCAN+rVV10": {"on_each_member's_sign": {"agree": 2, "disagree": 0}, "on_each_pair's_order": {"agree": 1, "disagree": 0}, "mean_difference": 0.335, "mean_absolute_difference_as_percent_of_the_mean_size": 13.5, "mean_absolute_difference_in_changes_between_members_as_percent_of_their_mean_size": 43.4}}}, {"quantity": "the saddle's energy from the gas, in eV", "methods_and_checks": ["Plane-wave PAW DFT on slabs in VASP 6.6.1, with no zero-point terms. A learned potential proposed the structures, r²SCAN+rVV10 converged them, and any other method is a single point on those. Where 17 saddles from the same search were set against experiments, mostly for small molecules on silicon and metals, r²SCAN+rVV10's energy from the gas was off by 0.38 eV on average (70% of their mean size), and too low in 16. Against seven measured activation energies of eliminations from silanes, halodisilanes and germanes in the gas, r²SCAN+rVV10 with zero-point terms was off by 0.18 eV on average (8%), and missed our mark on the changes between like reactions (0.28 eV off, or about 100% of their mean size). On those molecules ωB97M-V (7%) and CCSD(T) (5%) met our marks. The highest step of one atom's removal didn't predict the measured activation energies of eight whole etches of Si and SiO₂, and missed our mark. Three of those, all by halogens or their atoms, had a stage for which no path to a stable product was found, and the other five were off by 0.8 eV on average (about 80%). These checks, and any counts of repeated searches, are from calculations in our DFT code, another code. The quickest 26 of 28 steps that were searched afresh in both codes had the same sort of outcome, though in one a search found only a part of the path. Their r²SCAN+rVV10 barriers and other energies differed by a mean 0.018 eV (under 2%), and by at most 0.05 eV but for two reaction energies (0.13 and 0.28 eV), whose searches probably found different products. The other 2 weren't compared. RPBE has no dispersion term, so can put a state that dispersion binds, as it does a large adsorbed molecule, far too high. The methods' agreement is therefore also counted without it."], "members": [{"member": "H₂O", "note": "Its own record lists a doubt. Earlier steps pressed their atoms into a tight place, and the value includes the relief of any strain there.", "r²SCAN+rVV10": 1.72, "HSE06-D3(BJ)": 1.9, "rev-vdW-DF2": 1.9, "RPBE": 2.76}, {"member": "none", "note": "Its own record lists a doubt. Earlier steps pressed their atoms into a tight place, and the value includes the relief of any strain there.", "r²SCAN+rVV10": 1.79, "HSE06-D3(BJ)": 1.89, "rev-vdW-DF2": 1.87, "RPBE": 2.29}], "agreement": {"margin": 0.03, "all methods but RPBE": {"on_each_member's_sign": {"agree": 2, "disagree": 0}, "on_each_pair's_order": {"agree": 0, "disagree": 0, "too_close_to_tell": 1}}, "all methods": {"on_each_member's_sign": {"agree": 2, "disagree": 0}, "on_each_pair's_order": {"agree": 0, "disagree": 1}}, "HSE06-D3(BJ) against r²SCAN+rVV10": {"on_each_member's_sign": {"agree": 2, "disagree": 0}, "on_each_pair's_order": {"agree": 0, "disagree": 0, "too_close_to_tell": 1}, "mean_difference": 0.14, "mean_absolute_difference_as_percent_of_the_mean_size": 8.0, "mean_absolute_difference_in_changes_between_members_as_percent_of_their_mean_size": 114.3}, "rev-vdW-DF2 against r²SCAN+rVV10": {"on_each_member's_sign": {"agree": 2, "disagree": 0}, "on_each_pair's_order": {"agree": 0, "disagree": 0, "too_close_to_tell": 1}, "mean_difference": 0.13, "mean_absolute_difference_as_percent_of_the_mean_size": 7.4, "mean_absolute_difference_in_changes_between_members_as_percent_of_their_mean_size": 142.9}, "RPBE against r²SCAN+rVV10": {"on_each_member's_sign": {"agree": 2, "disagree": 0}, "on_each_pair's_order": {"agree": 0, "disagree": 1}, "mean_difference": 0.77, "mean_absolute_difference_as_percent_of_the_mean_size": 43.9, "mean_absolute_difference_in_changes_between_members_as_percent_of_their_mean_size": 771.4}}}, {"quantity": "the adsorption energy, in eV", "methods_and_checks": ["Plane-wave PAW DFT on slabs in VASP 6.6.1, with no zero-point terms. A learned potential proposed the structures, r²SCAN+rVV10 converged them, and any other method is a single point on those. Where 17 saddles from the same search were set against experiments, mostly for small molecules on silicon and metals, r²SCAN+rVV10's energy from the gas was off by 0.38 eV on average (70% of their mean size), and too low in 16. Against seven measured activation energies of eliminations from silanes, halodisilanes and germanes in the gas, r²SCAN+rVV10 with zero-point terms was off by 0.18 eV on average (8%), and missed our mark on the changes between like reactions (0.28 eV off, or about 100% of their mean size). On those molecules ωB97M-V (7%) and CCSD(T) (5%) met our marks. The highest step of one atom's removal didn't predict the measured activation energies of eight whole etches of Si and SiO₂, and missed our mark. Three of those, all by halogens or their atoms, had a stage for which no path to a stable product was found, and the other five were off by 0.8 eV on average (about 80%). These checks, and any counts of repeated searches, are from calculations in our DFT code, another code. The quickest 26 of 28 steps that were searched afresh in both codes had the same sort of outcome, though in one a search found only a part of the path. Their r²SCAN+rVV10 barriers and other energies differed by a mean 0.018 eV (under 2%), and by at most 0.05 eV but for two reaction energies (0.13 and 0.28 eV), whose searches probably found different products. The other 2 weren't compared. RPBE has no dispersion term, so can put a state that dispersion binds, as it does a large adsorbed molecule, far too high. The methods' agreement is therefore also counted without it."], "members": [{"member": "H₂O", "note": "Its own record lists a doubt. Earlier steps pressed their atoms into a tight place, and the value includes the relief of any strain there.", "r²SCAN+rVV10": -1.02, "HSE06-D3(BJ)": -0.98, "rev-vdW-DF2": -0.97, "RPBE": -0.43}, {"member": "none", "note": "Its own record lists a doubt. Earlier steps pressed their atoms into a tight place, and the value includes the relief of any strain there.", "r²SCAN+rVV10": -0.42, "HSE06-D3(BJ)": -0.39, "rev-vdW-DF2": -0.4, "RPBE": -0.14}], "agreement": {"margin": 0.03, "all methods but RPBE": {"on_each_member's_sign": {"agree": 2, "disagree": 0}, "on_each_pair's_order": {"agree": 1, "disagree": 0}}, "all methods": {"on_each_member's_sign": {"agree": 2, "disagree": 0}, "on_each_pair's_order": {"agree": 1, "disagree": 0}}, "HSE06-D3(BJ) against r²SCAN+rVV10": {"on_each_member's_sign": {"agree": 2, "disagree": 0}, "on_each_pair's_order": {"agree": 1, "disagree": 0}, "mean_difference": 0.035, "mean_absolute_difference_as_percent_of_the_mean_size": 4.9, "mean_absolute_difference_in_changes_between_members_as_percent_of_their_mean_size": 1.7}, "rev-vdW-DF2 against r²SCAN+rVV10": {"on_each_member's_sign": {"agree": 2, "disagree": 0}, "on_each_pair's_order": {"agree": 1, "disagree": 0}, "mean_difference": 0.035, "mean_absolute_difference_as_percent_of_the_mean_size": 4.9, "mean_absolute_difference_in_changes_between_members_as_percent_of_their_mean_size": 5.0}, "RPBE against r²SCAN+rVV10": {"on_each_member's_sign": {"agree": 2, "disagree": 0}, "on_each_pair's_order": {"agree": 1, "disagree": 0}, "mean_difference": 0.435, "mean_absolute_difference_as_percent_of_the_mean_size": 60.4, "mean_absolute_difference_in_changes_between_members_as_percent_of_their_mean_size": 51.7}}}, {"quantity": "the reaction energy, in eV", "methods_and_checks": ["Plane-wave PAW DFT on slabs in VASP 6.6.1, with no zero-point terms. A learned potential proposed the structures, r²SCAN+rVV10 converged them, and any other method is a single point on those. Where 17 saddles from the same search were set against experiments, mostly for small molecules on silicon and metals, r²SCAN+rVV10's energy from the gas was off by 0.38 eV on average (70% of their mean size), and too low in 16. Against seven measured activation energies of eliminations from silanes, halodisilanes and germanes in the gas, r²SCAN+rVV10 with zero-point terms was off by 0.18 eV on average (8%), and missed our mark on the changes between like reactions (0.28 eV off, or about 100% of their mean size). On those molecules ωB97M-V (7%) and CCSD(T) (5%) met our marks. The highest step of one atom's removal didn't predict the measured activation energies of eight whole etches of Si and SiO₂, and missed our mark. Three of those, all by halogens or their atoms, had a stage for which no path to a stable product was found, and the other five were off by 0.8 eV on average (about 80%). These checks, and any counts of repeated searches, are from calculations in our DFT code, another code. The quickest 26 of 28 steps that were searched afresh in both codes had the same sort of outcome, though in one a search found only a part of the path. Their r²SCAN+rVV10 barriers and other energies differed by a mean 0.018 eV (under 2%), and by at most 0.05 eV but for two reaction energies (0.13 and 0.28 eV), whose searches probably found different products. The other 2 weren't compared. RPBE has no dispersion term, so can put a state that dispersion binds, as it does a large adsorbed molecule, far too high. The methods' agreement is therefore also counted without it. A relay comes back unchanged, so it can't change this energy. Any differences here only show which forms of the surface and the product each case's search found."], "members": [{"member": "H₂O", "note": "Its own record lists a doubt. Earlier steps pressed their atoms into a tight place, and the value includes the relief of any strain there.", "r²SCAN+rVV10": -0.58, "HSE06-D3(BJ)": -0.43, "rev-vdW-DF2": -0.41, "RPBE": -0.04}, {"member": "none", "note": "Its own record lists a doubt. Earlier steps pressed their atoms into a tight place, and the value includes the relief of any strain there.", "r²SCAN+rVV10": -0.58, "HSE06-D3(BJ)": -0.43, "rev-vdW-DF2": -0.41, "RPBE": -0.05}], "agreement": {"margin": 0.03, "all methods but RPBE": {"on_each_member's_sign": {"agree": 2, "disagree": 0}, "on_each_pair's_order": {"agree": 0, "disagree": 0, "too_close_to_tell": 1}}, "all methods": {"on_each_member's_sign": {"agree": 2, "disagree": 0}, "on_each_pair's_order": {"agree": 0, "disagree": 0, "too_close_to_tell": 1}}, "HSE06-D3(BJ) against r²SCAN+rVV10": {"on_each_member's_sign": {"agree": 2, "disagree": 0}, "on_each_pair's_order": {"agree": 0, "disagree": 0, "too_close_to_tell": 1}, "mean_difference": 0.15, "mean_absolute_difference_as_percent_of_the_mean_size": 25.9, "mean_absolute_difference_in_changes_between_members_as_percent_of_their_mean_size": null}, "rev-vdW-DF2 against r²SCAN+rVV10": {"on_each_member's_sign": {"agree": 2, "disagree": 0}, "on_each_pair's_order": {"agree": 0, "disagree": 0, "too_close_to_tell": 1}, "mean_difference": 0.17, "mean_absolute_difference_as_percent_of_the_mean_size": 29.3, "mean_absolute_difference_in_changes_between_members_as_percent_of_their_mean_size": null}, "RPBE against r²SCAN+rVV10": {"on_each_member's_sign": {"agree": 2, "disagree": 0}, "on_each_pair's_order": {"agree": 0, "disagree": 0, "too_close_to_tell": 1}, "mean_difference": 0.535, "mean_absolute_difference_as_percent_of_the_mean_size": 92.2, "mean_absolute_difference_in_changes_between_members_as_percent_of_their_mean_size": null}}}]}